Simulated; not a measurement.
{"subject": "InP with Te on 3.12% of the P sites (6.1×10²⁰ cm⁻³)", "series": ["Dopants on 3.12% of the P sites of InP (6.1×10²⁰ cm⁻³)", "Te on P in InP"], "host": {"name": "InP", "space_group": "F-43m", "conventional_vectors_ang": {"a": [5.886, 0.0, 0.0], "b": [0.0, 5.886, 0.0], "c": [0.0, 0.0, 5.886]}, "about": "Its lattice was relaxed beforehand in our DFT code, with r²SCAN+rVV10.", "conduction_edge_at": "Γ", "valence_edge_at": "Γ"}, "cell": {"about": "One neutral dopant in a periodic cell with the undoped lattice, so the dopants form an ordered array, all of them substitutional, with no pairs, clusters or compensating defects. It doesn't show whether so much can be dissolved, or how much of it would be active in a real sample. In particular, one neutral dopant can't form a negative DX centre by taking another's electron.", "formula": "In32P31Te", "nearest_dopants_apart_ang": 11.8, "vectors_ang": [[11.771, 0.0, 0.0], [0.0, 11.771, 0.0], [0.0, 0.0, 11.771]]}, "structure": {"method": "r²SCAN in VASP 6.6.1 (our patched build), on a k-mesh of 3×3×3, through Γ, with our own optimiser. PBEsol first relaxed 6 starts with no symmetry in a cell of 64 atoms: the dopant on its site, with its neighbours moved out or in, with a bond broken in either of two ways, and shaken. r²SCAN then relaxed the lowest few there, each with the symmetry that it nearly had, and the best once more with no symmetry and a bond stretched. A form with less symmetry is taken only if it's lower by about 0.03 eV. In r²SCAN, a dopant whose valence differs from the replaced atom's began with a moment, and unless one is given lost it, or was lower without it. A hybrid's own relaxation, which wasn't run, might trap a carrier that this leaves free.", "site": "P site, beside 4 In", "point_group": "-43m", "keeps_the_site's_symmetry": true, "dopant's_move_ang": 0.0, "bonds_ang": ["In 2.843", "In 2.843", "In 2.843", "In 2.843"], "the_replaced_atom's_bonds_ang": ["In 2.549", "In 2.549", "In 2.549", "In 2.549"], "atoms_near_the_dopant_ang": ["Te 0.000 0.000 0.000", "In -1.641 -1.641 -1.641", "In -1.641 1.641 1.641", "In 1.641 -1.641 1.641", "In 1.641 1.641 -1.641"]}, "lattice_strain": {"method": "r²SCAN in VASP 6.6.1 (our patched build): the doped cell's stress, less the undoped cell's and corrected for the plane waves' cutoff and the forces left on its atoms, over the host's stiffness. This is the strain that would free the cell, to first order, averaged over the dopant's orientations. It includes the free carriers' own effect. The bands below are at the undoped lattice, and the gap's further change is the undoped host's under this strain, in r²SCAN.", "known_error": "Against measured lattices, for 17 dopants in Si, Ge, diamond, GaAs, GaSb and two oxides, the median error in the strain over the dopants' density was 0.25 Å³, or 9%, with every sign right, which passed our check. In those oxides, Nb's in SrTiO₃ was 1% too large, and Sn's in In₂O₃ 37% too small. It has no layered host. ", "mean_linear_strain_percent": 0.523, "linear_strain_over_the_dopants'_density_ang3": 8.53, "gap's_further_change_eV": -0.092}, "bands": {"method": "Each method is a self-consistent run in VASP 6.6.1 (our patched build) on the structure above, with a Gaussian smearing of 0.08 eV and no spin–orbit coupling. Our own script unfolds its orbitals by projecting them on the host's Bloch states. A doped cell's band edge is where most of the weight of the host's edge state has gone, so the dopant's own states may lie in the gap beyond it. Where the dopant splits degenerate states, an edge or valley is the mean of those that fold onto one k-point of the cell. Changes are from the same cell with no dopant, and an edge's own shift is against the mean potential at the cores of the host's atoms beyond the dopant's neighbours. A share on an atom is that of the weight within all the atoms' spheres. Carriers count as free where over half of their orbital (or 35%, if that gives a whole number of them) lies on the host's few states nearest the edge, or nearly all on its nearest dozen, and the edge itself holds some. Two filled orbitals that share one such state evenly count as one. The plane waves reach 330 eV, with the PAW files In_d_GW, P_GW and Te_GW. The undoped host's Fermi surface for that many carriers comes from fine k-meshes of its primitive cell, in the same method, at 0 K, and gives the rigid bands' values. The unfolded band's shift and slope at 4 pairs of k-points then give the values with the dopant, and those with the same carriers in a uniform background in its place. Those points lie away from the array's Bragg planes, on HSE06's surface for the nearest of 0.5, 1, 2 or 3 carriers in the cell. An ordered array also slows an orbital just by mixing in the host's states that it folds nearby, as a random alloy wouldn't. So the slope is divided by that which the same mixture of up to 14 of the nearest would have in the rigid bands. The Fermi level and the edges keep the array's repulsion between those states, except among nearly level ones, whose mean is taken. The optical mass is ne²/ε₀ωp², with ωp unscreened, so a measured plasma edge lies lower by about √ε∞. It has no enhancement by phonons. None of these functionals has the carriers' dynamical screening, which narrows a real doped crystal's gap, and only the hybrid has part of their exchange. The absorption edge is the lowest vertical transition that the carriers don't block, whether or not it's allowed, with no excitons or band tails. The band that holds no carriers is taken to shift as its edge does. The array folds host states near the conduction edge onto each other, and the dopant's self-consistent potential mixes them. The scattering potential is the root-mean-square matrix element between those that first become nearly level, about 0.90 eV from the edge and 0.93 Å⁻¹ apart, times the cell's volume. Where a second band is nearly level at the same wavevector, the mean includes the element with it too, which may be zero by symmetry. In the Born approximation the rate of scattering between them goes as its square. It isn't a mobility, and says nothing of scattering between other states. It's left out where the dopant mixes them strongly with further levels.", "known_error": "The masses missed our check against measured plasma energies: for 10 pairs of host and dopant, HSE06's median error was 32%, and the meta-GGAs' 19 to 34%. In HSE06, Mo in In₂O₃ got no mass, and counts as a miss. P in Ge was within 1%, Sn in In₂O₃ about 10% too light, C in GaAs 45% too heavy, and Nb in SrTiO₃ 65% too light. Two labs' masses for Al in ZnO themselves differ by a factor of 1.8. The rise of the absorption edge, or of the Fermi level over the valence edge, missed our check: for 10 donors in oxides and GaN, HSE06's was always above the measured one, by a median of 0.24 eV, or 82%, and the meta-GGAs' by 0.23 to 0.29 eV. It had the right order in 39 of the 41 pairs of one lab's samples that differ by over 0.05 eV. The gap's narrowing by carriers missed our check: for Si in β-Ga₂O₃ and Zn in GaAs, HSE06 gave only about 12% of that inferred from measurements, and the meta-GGAs about 5%. In our tests on F in ZnO and Al in Si, a cutoff of 620 eV with finer grids moved the meta-GGAs' change of gap, Fermi level and mass by at most 1%. For Al in 54 atoms of Si, a finer k-mesh moved HSE06's by 3%, 1% and under 1%. The array's shape matters. For 147 dopants in two shapes of cell, scaled to one concentration, r²SCAN's change of gap differed by a median of 0.012 eV (28% of it), and for one in ten by over 0.04 eV, or more than its own size. Between two shapes of cell, for 120 donors and acceptors in r²SCAN, the dopant's effect on the Fermi level differed by a median of 0.006 eV (2% of its depth), and for one in ten by over 0.04 eV (9%). Its effect on the mass differed by under 4% of the mass for nine in ten. ", "HSE06, a screened hybrid": {"k_mesh": "2×2×2, shifted off Γ", "spin": "It was run without spin.", "outcome": "Each dopant gives 1 free electron to the host's conduction band, or 6.1×10²⁰ cm⁻³.", "undoped_gap_eV": 1.393, "gap_change_eV": -0.012, "conduction_edge": {"shift_eV": -0.058, "weight_kept_percent": 98, "on_the_dopant_percent": 0.7}, "valence_edge": {"shift_eV": -0.045, "weight_kept_percent": 99, "on_the_dopant_percent": 2.9}, "free_electrons": {"with_the_dopant": {"fermi_level_above_the_conduction_edge_eV": 0.983, "fermi_level_above_the_valence_edge_eV": 2.364, "absorption_edge's_rise_eV": 1.048, "optical_mass_in_electron_masses": 0.265, "unscreened_plasma_energy_eV": 1.79}, "undoped_in_a_uniform_background": {"gap_change_eV": -0.034, "fermi_level_above_the_conduction_edge_eV": 0.99, "absorption_edge's_rise_eV": 1.034, "optical_mass_in_electron_masses": 0.264, "unscreened_plasma_energy_eV": 1.79}, "undoped_with_rigid_bands": {"fermi_level_above_the_conduction_edge_eV": 0.979, "absorption_edge's_rise_eV": 1.057, "optical_mass_in_electron_masses": 0.266, "unscreened_plasma_energy_eV": 1.78, "states_at_the_fermi_level_per_eV_cm3": 3.7e+21}}, "band_at_the_fermi_surface": {"slope_over_the_undoped_band's": 1.01, "at_each_pair_of_k_points": [1.0, 1.0, 1.0, 1.01], "with_only_the_seven_nearest_put_down_to_the_array": 1.01, "with_the_array's_own_slowing": 0.98, "weight_kept_percent": 99, "on_the_dopant_percent": 1.9, "mostly_in_its_shell": "s", "on_the_replaced_atom_when_undoped_percent": 1.3}, "scattering_potential_for_electrons_eV_ang3": 60.0}, "r²SCAN, a meta-GGA": {"k_mesh": "6×6×6, shifted off Γ", "spin": "It was run without spin.", "outcome": "Each dopant gives 1 free electron to the host's conduction band, or 6.1×10²⁰ cm⁻³.", "gap_change_eV": 0.013, "conduction_edge": {"shift_eV": -0.03, "weight_kept_percent": 98, "on_the_dopant_percent": 0.7}, "valence_edge": {"shift_eV": -0.043, "weight_kept_percent": 99, "on_the_dopant_percent": 2.9}, "free_electrons": {"with_the_dopant": {"fermi_level_above_the_conduction_edge_eV": 0.911, "fermi_level_above_the_valence_edge_eV": 2.0, "absorption_edge's_rise_eV": 0.993, "optical_mass_in_electron_masses": 0.269, "unscreened_plasma_energy_eV": 1.77}, "undoped_in_a_uniform_background": {"gap_change_eV": -0.01, "fermi_level_above_the_conduction_edge_eV": 0.919, "absorption_edge's_rise_eV": 0.979, "optical_mass_in_electron_masses": 0.268, "unscreened_plasma_energy_eV": 1.78}, "undoped_with_rigid_bands": {"fermi_level_above_the_conduction_edge_eV": 0.92, "absorption_edge's_rise_eV": 0.99, "optical_mass_in_electron_masses": 0.269, "unscreened_plasma_energy_eV": 1.77, "states_at_the_fermi_level_per_eV_cm3": 3.7e+21}, "rigid_bands'_change_with_spin_orbit_coupling": {"fermi_level's_depth_eV": -0.003, "optical_mass_percent": 1}}, "band_at_the_fermi_surface": {"slope_over_the_undoped_band's": 1.0, "at_each_pair_of_k_points": [1.0, 1.0, 1.0, 1.01], "with_only_the_seven_nearest_put_down_to_the_array": 1.0, "with_the_array's_own_slowing": 0.98, "weight_kept_percent": 99, "on_the_dopant_percent": 1.5, "mostly_in_its_shell": "s", "on_the_replaced_atom_when_undoped_percent": 1.2}, "scattering_potential_for_electrons_eV_ang3": 53.0}, "TASK, a meta-GGA made for band gaps": {"k_mesh": "6×6×6, shifted off Γ", "spin": "It was run without spin.", "outcome": "Each dopant gives 1 free electron to the host's conduction band, or 6.1×10²⁰ cm⁻³.", "gap_change_eV": -0.006, "conduction_edge": {"shift_eV": -0.049, "weight_kept_percent": 97, "on_the_dopant_percent": 0.6}, "valence_edge": {"shift_eV": -0.043, "weight_kept_percent": 99, "on_the_dopant_percent": 2.8}, "free_electrons": {"with_the_dopant": {"fermi_level_above_the_conduction_edge_eV": 0.735, "fermi_level_above_the_valence_edge_eV": 2.543, "absorption_edge's_rise_eV": 0.797, "optical_mass_in_electron_masses": 0.281, "unscreened_plasma_energy_eV": 1.73}, "undoped_in_a_uniform_background": {"gap_change_eV": -0.022, "fermi_level_above_the_conduction_edge_eV": 0.738, "absorption_edge's_rise_eV": 0.783, "optical_mass_in_electron_masses": 0.279, "unscreened_plasma_energy_eV": 1.74}, "undoped_with_rigid_bands": {"fermi_level_above_the_conduction_edge_eV": 0.734, "absorption_edge's_rise_eV": 0.802, "optical_mass_in_electron_masses": 0.281, "unscreened_plasma_energy_eV": 1.74, "states_at_the_fermi_level_per_eV_cm3": 4e+21}}, "band_at_the_fermi_surface": {"slope_over_the_undoped_band's": 1.0, "at_each_pair_of_k_points": [0.99, 0.99, 0.99, 1.02], "with_only_the_seven_nearest_put_down_to_the_array": 1.0, "with_the_array's_own_slowing": 0.97, "weight_kept_percent": 99, "on_the_dopant_percent": 1.6, "mostly_in_its_shell": "s", "on_the_replaced_atom_when_undoped_percent": 1.4}, "scattering_potential_for_electrons_eV_ang3": 56.0}, "LAK, a meta-GGA made for gaps and bonding": {"k_mesh": "6×6×6, shifted off Γ", "spin": "It was run without spin.", "outcome": "Each dopant gives 1 free electron to the host's conduction band, or 6.1×10²⁰ cm⁻³.", "gap_change_eV": 0.009, "conduction_edge": {"shift_eV": -0.032, "weight_kept_percent": 97, "on_the_dopant_percent": 0.7}, "valence_edge": {"shift_eV": -0.041, "weight_kept_percent": 99, "on_the_dopant_percent": 2.8}, "free_electrons": {"with_the_dopant": {"fermi_level_above_the_conduction_edge_eV": 0.808, "fermi_level_above_the_valence_edge_eV": 2.416, "absorption_edge's_rise_eV": 0.885, "optical_mass_in_electron_masses": 0.29, "unscreened_plasma_energy_eV": 1.71}, "undoped_in_a_uniform_background": {"gap_change_eV": -0.005, "fermi_level_above_the_conduction_edge_eV": 0.817, "absorption_edge's_rise_eV": 0.879, "optical_mass_in_electron_masses": 0.29, "unscreened_plasma_energy_eV": 1.71}, "undoped_with_rigid_bands": {"fermi_level_above_the_conduction_edge_eV": 0.819, "absorption_edge's_rise_eV": 0.887, "optical_mass_in_electron_masses": 0.291, "unscreened_plasma_energy_eV": 1.7, "states_at_the_fermi_level_per_eV_cm3": 5.2e+21}}, "band_at_the_fermi_surface": {"slope_over_the_undoped_band's": 1.0, "at_each_pair_of_k_points": [1.0, 1.0, 1.0, 1.01], "with_only_the_seven_nearest_put_down_to_the_array": 1.0, "with_the_array's_own_slowing": 0.96, "weight_kept_percent": 99, "on_the_dopant_percent": 1.9, "mostly_in_its_shell": "s", "on_the_replaced_atom_when_undoped_percent": 1.3}, "scattering_potential_for_electrons_eV_ang3": 52.0}, "agreement": "The methods agree on the number of free carriers. At the undoped lattice the gap narrows in HSE06, and widens in r²SCAN, and changes by no more than 0.01 eV in TASK and LAK. Against the rigid bands', the optical mass changes by no more than 8% in HSE06, r²SCAN, TASK and LAK."}, "run_times": ["PBEsol relaxation of a doped cell in VASP, 6 runs (64 atoms): 222 to 361 s each on 8 vCPUs (AMD EPYC, Intel Xeon).", "r²SCAN relaxation of a doped cell in VASP, 3 runs (64 atoms): 860 to 2,731 s each on 32 vCPUs (AMD EPYC, Intel Xeon).", "r²SCAN bands of the doped cell in VASP (64 atoms): 958 s on 32 vCPUs (AMD EPYC).", "r²SCAN stress of the doped cell in VASP (64 atoms): 1,010 s on 32 vCPUs (Intel Xeon).", "r²SCAN stress of the undoped cell in VASP (64 atoms): 1,333 s on 32 vCPUs (AMD EPYC).", "r²SCAN bands of the undoped cell in VASP (64 atoms): 1,110 s on 32 vCPUs (AMD EPYC).", "r²SCAN bands of the undoped cell with carriers in a uniform background in VASP (64 atoms): 1,107 s on 32 vCPUs (AMD EPYC).", "TASK bands of the doped cell in VASP (64 atoms): 1,089 s on 32 vCPUs (AMD EPYC).", "TASK bands of the undoped cell in VASP (64 atoms): 1,050 s on 32 vCPUs (AMD EPYC).", "TASK bands of the undoped cell with carriers in a uniform background in VASP (64 atoms): 1,310 s on 32 vCPUs (AMD EPYC).", "LAK bands of the doped cell in VASP (64 atoms): 1,339 s on 32 vCPUs (AMD EPYC).", "LAK bands of the undoped cell in VASP (64 atoms): 1,338 s on 32 vCPUs (AMD EPYC).", "LAK bands of the undoped cell with carriers in a uniform background in VASP (64 atoms): 945 s on 32 vCPUs (AMD EPYC).", "HSE06 bands of the doped cell in VASP (64 atoms): 6,454 s on 32 vCPUs (AMD EPYC).", "HSE06 bands of the undoped cell in VASP (64 atoms): 7,605 s on 32 vCPUs (AMD EPYC).", "HSE06 bands of the undoped cell with carriers in a uniform background in VASP (64 atoms): 8,389 s on 32 vCPUs (AMD EPYC)."]}